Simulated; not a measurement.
{"formula": "Ce4ThO10", "space_group": "I4/m", "property": "band gap", "method": {"name": "HSE06, without phonons or spin–orbit coupling, but for the values that name the coupling", "program": "dft", "known_error": "In our three tests on gaps that end in an empty f level, HSE06 without spin–orbit coupling lay 0 to 1.1 eV above the measured optical gap."}, "notes": ["HSE06's band edges were sought on its k-mesh, at points where the ground state's bands lie at or near their edges, and where its own levels pointed to a narrower gap. So a place that symmetry doesn't fix is usually taken from those bands, and is only rough.", "The change that spin–orbit coupling makes to the gap is from HSE06 made self-consistent with it.", "Coordinates of k are in the reciprocal axes of the conventional cell."], "structure": {"cell": {"a": 8.652, "c": 5.472}, "sites": [["Ce", "8h", 0.1987, 0.4005, 0], ["Th", "2a", 0, 0, 0], ["O", "4d", 0, 0.5, 0.25], ["O", "16i", 0.1004, 0.2027, 0.2527]], "relaxed_in": "r²SCAN", "starting_structure": "a calculated one from the Alexandria database"}, "values": {"band_gap_eV": 3.52, "gap_type": "indirect, but nearly direct", "valence_top_at": "near k = (0.04, 0.44, 0)", "conduction_bottom_at": "zone-boundary point k = (0.5, 0, 0.5)", "least_direct_gap_eV": 3.54, "least_direct_gap_at": "near k = (0.25, 0.17, 0.5)", "band_gap_with_spin_orbit_eV": 3.41, "gap_type_with_spin_orbit": "direct, or nearly so", "least_direct_gap_with_spin_orbit_eV": 3.41}, "ground_state": {"method": "r²SCAN", "program": "dft", "energy_above_hull_meV_per_atom": 5, "band_gap_eV": 2.19, "band_gap_with_spin_orbit_eV": 2.07, "magnetic_order": "none"}, "run_times": {"this_property": ["HSE06 single point with band energies, 2 runs (15 atoms): 78 s (3×3×3 k-mesh, bands at 5 k-points) and 3.7 min (45 k-points, bands at 9 k-points) on 16 vCPUs (Intel Xeon).", "HSE06+SOC single point with band energies (15 atoms, 3×3×3 k-mesh, bands at 5 k-points): 6.7 min on 16 vCPUs (Intel Xeon).", "Together these used 3.1 vCPU-hours."]}}